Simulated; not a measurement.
{"material": "C2/m Hf₂Te(001) on P-62m TaN(10-11)", "family": "joints between two conductors", "design": {"substrate": "TaN", "film": "Hf2Te", "fit": 1}, "method": "One abrupt interface between two stoichiometric slabs in vacuum, at 0 K, with the film strained to the substrate. Each crystal was relaxed beforehand in r²SCAN+rVV10 in VASP. The learned potential PET-MAD ranked its faces and endings, and with D3 chose the arrangement, and but for a ferromagnet set the film's thinning and inner displacements and each slab's far face, which DFT holds as they are. r²SCAN+rVV10 in our DFT code (PAW, 480 eV, dipole correction) relaxed up to 6 Å on each side of the interface, and the same atoms of each slab alone, for up to three pairs of endings. The values are those of the pair with the highest work of separation less what its two cuts cost in the potential.", "check_against_measurements": {"summary": "The works were compared with published values for 30 pairs. The 6 pairs of solid elements, whose values rest on estimated surface energies, were 0.27 J/m² off (root mean square), but the 24 of a metal on a carbide, nitride or boride, mostly measured as liquid drops and then raised by 28% (the median by which the solid metals' calculated surface energies exceed their liquids' measured surface tensions), were 1.3 J/m² too high on average, and their differences hardly beat predicting none (1.15 against 1.26 J/m²). The work functions of 41 faces, nearly all of elements, were 0.31 eV off, and 0.11 eV too low on average. Works between other compounds, and the distance, are unchecked. About a fifth of the library was added after this comparison: most of its magnets, ordered alloys and semimetals, every crystal of over 24 atoms, and those with Pr, Nd or a noble gas.", "properties": {"work of separation": {"bar": "missed, with an error in a change of 1.18 J/m², against a bar of 0.45 and 1.44 for predicting no change", "least_change_taken_as_resolved": "1.45 J/m²"}, "contact potential": {"bar": "missed, with an error in a change of 0.41 eV, against a bar of 0.30 and 0.82 for predicting no change", "least_change_taken_as_resolved": "0.45 eV"}}}, "warnings": ["Nothing tests whether the two crystals would react, or whether this interface could be grown. Other faces, endings or oxygen contents can give very different values."], "substrate": {"formula": "TaN", "space_group": "P-62m", "lattice_lengths_A": [5.193, 5.193, 2.905], "face": "(10-11)", "cells_in_the_ending": 1, "outer_planes_before_relaxing": "N, Ta at 0.6 Å, TaN at 1.0 Å, Ta at 1.4 Å", "bare_work_function_eV": 4.09}, "film": {"formula": "Hf2Te", "space_group": "C2/m", "lattice_lengths_A": [15.157, 3.735, 10.036], "face": "(001)", "cells_in_the_ending": 1, "outer_planes_before_relaxing": "HfTe, Te at 0.7 Å, Hf at 2.2 Å, Hf at 2.6 Å", "bare_work_function_eV": 3.46}, "fit": "3 cells of Hf₂Te(001) on 3 of TaN(10-11), with [1-30] along [1-10-1], in 83.4 Å² and 162 atoms; the film is strained by +2.8% and −4.4% in the plane and +1.3% along its normal", "values": {"work_of_separation_J_per_m2": 1.74, "shortest_distance_across_A": 2.23, "contact_potential_eV": -0.63}, "standard_errors": {}, "definitions": {"work_of_separation_J_per_m2": "The energy to part the interface into two relaxed slabs, with the film still strained.", "shortest_distance_across_A": "The shortest distance between an atom of the substrate and one of the film.", "contact_potential_eV": "The film's work function less the substrate's, on the bare faces that join."}, "search": ["the learned potential PET-MAD, with D3's dispersion, relaxed 32 placings, and has a work of separation of 1.91 J/m² for this one", "TaN ends, before relaxing and in one cell of its face, in N, Ta at 0.6 Å, TaN at 1.0 Å, Ta at 1.4 Å", "Hf₂Te ends, before relaxing and in one cell of its face, in HfTe, Te at 0.7 Å, Hf at 2.2 Å, Hf at 2.6 Å"], "other_endings": [], "bonding": "shortest distance across 2.23 Å (Hf–N, the film's atom first); contacts within 1.17 times their covalent radii and 0.7 Å of both atoms' shortest: Hf–N 4.8 per nm² at 2.23–2.48 Å, Hf–Ta 1.2 per nm² at 2.98 Å, Te–Ta 7.2 per nm² at 3.09–3.56 Å", "structure": {"cell_A": [[7.789, 5.354, 0.0], [-7.789, 5.354, 0.0], [0.0, 0.0, 44.8]], "symbols": "N Ta Ta N Ta N N Ta Ta N Ta N N Ta Ta N Ta N N Ta Ta N Ta N N Ta Ta N Ta N N Ta Ta N Ta N N Ta Ta N Ta N N Ta Ta N Ta N N Ta Ta N Ta N N Ta Ta N Ta N N Ta Ta N Ta N N Ta Ta N Ta N N Ta Ta N Ta N N Ta Ta N Ta N N Ta Ta N Ta N Hf Te Te Hf Hf Hf Hf Hf Hf Te Te Hf Hf Te Te Hf Hf Hf Hf Hf Hf Te Te Hf Hf Te Te Hf Hf Hf Hf Hf Hf Te Te Hf Hf Te Te Hf Hf Hf Hf Hf Hf Te Te Hf Hf Te Te Hf Hf Hf Hf Hf Hf Te Te Hf Hf Te Te Hf Hf Hf Hf Hf Hf Te Te Hf", "substrate_atoms": 90, "positions_from_the_learned_potential_A": [[-4.22, 4.71, 6.77], [2.64, 8.43, 7.37], [-0.0, 6.19, 7.65], [-2.0, 6.37, 7.56], [0.02, 9.72, 8.02], [0.99, 7.75, 8.57], [-4.18, 3.25, 9.14], [2.59, 6.77, 9.67], [-5.2, 4.75, 10.06], [0.56, 10.08, 10.07], [0.0, 8.03, 10.47], [1.01, 6.21, 11.03], [-1.58, 7.04, 11.56], [-0.0, 10.55, 12.11], [2.6, 8.51, 12.52], [0.56, 8.51, 12.52], [-0.01, 6.46, 12.92], [-4.18, 4.62, 13.48], [-1.6, 5.46, 14.0], [-0.01, 8.99, 14.56], [2.57, 6.93, 14.96], [0.54, 6.94, 14.95], [-5.2, 4.89, 15.39], [-4.18, 3.04, 15.89], [0.95, 9.29, 16.46], [-0.02, 7.32, 16.99], [-2.6, 5.48, 17.4], [-4.63, 5.35, 17.48], [2.53, 8.61, 17.7], [-1.6, 6.98, 18.21], [6.16, 4.71, 6.77], [-2.56, 8.43, 7.37], [-5.2, 6.19, 7.65], [0.6, 1.02, 7.56], [2.62, 4.36, 8.02], [-4.2, 7.75, 8.57], [-1.59, 8.6, 9.14], [-2.6, 6.77, 9.67], [5.18, 4.75, 10.06], [3.16, 4.73, 10.07], [2.6, 2.68, 10.47], [-4.18, 6.21, 11.03], [1.01, 1.68, 11.56], [2.6, 5.2, 12.11], [-2.6, 8.51, 12.52], [3.15, 3.15, 12.52], [-5.2, 6.46, 12.92], [6.2, 4.63, 13.47], [-6.78, 5.46, 14.02], [2.6, 3.63, 14.55], [-2.61, 6.92, 14.99], [-4.63, 6.93, 14.95], [5.2, 4.88, 15.37], [-1.61, 8.42, 15.92], [3.61, 3.91, 16.44], [2.64, 2.02, 16.99], [0.03, 0.15, 17.43], [5.84, 5.31, 17.41], [-2.64, 8.65, 17.8], [1.17, 1.63, 18.45], [0.97, 4.71, 6.77], [0.04, 3.07, 7.37], [5.19, 6.19, 7.65], [3.2, 6.37, 7.56], [-2.57, 4.36, 8.02], [-1.61, 2.4, 8.57], [1.01, 3.25, 9.14], [-0.0, 1.42, 9.67], [-0.01, 4.75, 10.06], [-2.04, 4.73, 10.07], [-2.59, 2.68, 10.47], [6.21, 6.21, 11.03], [3.61, 7.04, 11.56], [-2.6, 5.2, 12.11], [0.0, 3.15, 12.52], [-2.04, 3.15, 12.52], [5.19, 6.46, 12.93], [1.01, 4.63, 13.46], [3.61, 5.46, 14.02], [-2.6, 3.62, 14.58], [0.01, 1.58, 15.0], [-2.02, 1.58, 14.98], [-0.03, 4.88, 15.33], [1.03, 3.08, 15.9], [-1.66, 3.89, 16.52], [-2.64, 1.92, 17.02], [2.47, 5.32, 17.43], [0.48, 5.32, 17.32], [0.04, 3.28, 17.68], [3.47, 6.86, 18.23], [-4.87, 3.38, 37.63], [0.73, 6.95, 38.03], [5.13, 6.94, 37.28], [-0.04, 8.75, 35.81], [2.51, 6.96, 35.34], [-2.73, 3.37, 34.92], [-0.12, 6.99, 33.4], [2.43, 8.75, 32.94], [5.0, 6.9, 32.51], [-0.14, 8.74, 31.09], [-3.52, 3.38, 30.37], [2.0, 6.95, 30.34], [-4.83, 3.34, 27.79], [0.68, 6.92, 27.76], [5.1, 6.91, 27.04], [-0.05, 8.75, 25.62], [2.52, 6.91, 25.2], [-2.72, 3.31, 24.74], [-0.01, 6.93, 23.2], [2.52, 8.76, 22.72], [5.01, 6.92, 22.34], [0.01, 8.74, 20.89], [-3.42, 3.45, 20.21], [2.16, 6.92, 20.08], [-4.87, 6.95, 37.63], [-7.06, 5.17, 38.03], [-2.66, 5.16, 37.28], [-0.04, 1.61, 35.81], [-5.28, 5.17, 35.34], [-2.73, 6.94, 34.92], [-0.12, 10.56, 33.4], [-5.36, 6.97, 32.94], [-2.79, 5.12, 32.51], [-0.14, 1.6, 31.09], [-3.52, 6.95, 30.37], [-5.79, 5.17, 30.34], [-4.83, 6.91, 27.79], [-7.11, 5.14, 27.76], [-2.69, 5.12, 27.04], [-0.05, 1.61, 25.62], [-5.27, 5.13, 25.2], [-2.72, 6.88, 24.74], [-0.05, 10.48, 23.25], [-5.32, 6.91, 22.74], [-2.67, 5.12, 22.4], [-0.17, 1.58, 21.05], [-3.5, 6.91, 20.37], [-5.81, 5.34, 19.74], [2.92, 5.16, 37.63], [0.73, 3.39, 38.03], [-2.66, 8.72, 37.28], [-0.04, 5.18, 35.81], [2.51, 3.39, 35.34], [5.06, 5.15, 34.92], [-0.12, 3.42, 33.4], [2.43, 5.18, 32.94], [-2.79, 8.69, 32.51], [-0.14, 5.17, 31.09], [4.27, 5.16, 30.37], [2.0, 3.38, 30.34], [2.95, 5.13, 27.79], [0.68, 3.35, 27.76], [-2.69, 8.69, 27.04], [-0.05, 5.18, 25.62], [2.52, 3.34, 25.2], [5.07, 5.09, 24.74], [-0.04, 3.42, 23.23], [2.51, 5.09, 22.7], [-2.68, 8.66, 22.42], [-0.03, 5.13, 20.79], [4.37, 5.0, 20.28], [2.01, 3.23, 19.89]], "relaxed_positions_A": [[-4.22, 4.71, 6.77], [2.64, 8.43, 7.37], [-0.0, 6.19, 7.65], [-2.0, 6.37, 7.56], [0.02, 9.72, 8.02], [0.99, 7.75, 8.57], [-4.18, 3.25, 9.14], [2.59, 6.77, 9.67], [-5.2, 4.75, 10.06], [0.56, 10.08, 10.07], [0.0, 8.03, 10.47], [1.01, 6.21, 11.03], [-1.58, 7.04, 11.56], [0.0, 10.55, 12.11], [2.6, 8.51, 12.52], [0.56, 8.51, 12.52], [-0.01, 6.46, 12.92], [-4.18, 4.63, 13.48], [-1.59, 5.45, 14.0], [-0.01, 8.98, 14.57], [2.58, 6.94, 14.94], [0.54, 6.93, 14.94], [-5.2, 4.89, 15.39], [-4.17, 3.05, 15.89], [0.95, 9.25, 16.45], [-0.01, 7.32, 17.0], [-2.59, 5.46, 17.38], [-4.62, 5.36, 17.48], [2.51, 8.59, 17.7], [-1.6, 6.96, 18.2], [6.16, 4.71, 6.77], [-2.56, 8.43, 7.37], [-5.2, 6.19, 7.65], [0.6, 1.02, 7.56], [2.62, 4.36, 8.02], [-4.2, 7.75, 8.57], [-1.59, 8.6, 9.14], [-2.6, 6.77, 9.67], [5.18, 4.75, 10.06], [3.16, 4.73, 10.07], [2.6, 2.68, 10.47], [-4.18, 6.21, 11.03], [1.01, 1.68, 11.56], [2.6, 5.2, 12.11], [-2.6, 8.51, 12.52], [3.15, 3.15, 12.52], [-5.2, 6.46, 12.93], [6.21, 4.63, 13.47], [-6.78, 5.45, 14.01], [2.59, 3.63, 14.55], [-2.6, 6.93, 14.96], [-4.64, 6.93, 14.95], [5.2, 4.87, 15.37], [-1.59, 8.41, 15.92], [3.6, 3.92, 16.42], [2.66, 2.03, 17.0], [0.03, 0.14, 17.4], [5.82, 5.32, 17.35], [-2.63, 8.65, 17.81], [1.19, 1.63, 18.4], [0.97, 4.71, 6.77], [0.04, 3.07, 7.37], [5.19, 6.19, 7.65], [3.2, 6.37, 7.56], [-2.57, 4.36, 8.02], [-1.61, 2.4, 8.57], [1.01, 3.25, 9.14], [-0.0, 1.42, 9.67], [-0.01, 4.75, 10.06], [-2.04, 4.73, 10.07], [-2.59, 2.68, 10.47], [6.21, 6.21, 11.03], [3.61, 7.04, 11.56], [-2.6, 5.2, 12.11], [0.0, 3.15, 12.52], [-2.04, 3.15, 12.52], [5.19, 6.46, 12.93], [1.02, 4.63, 13.46], [3.61, 5.45, 14.0], [-2.61, 3.61, 14.58], [0.01, 1.58, 14.96], [-2.03, 1.57, 14.97], [-0.02, 4.87, 15.35], [1.03, 3.06, 15.91], [-1.63, 3.89, 16.48], [-2.62, 1.94, 17.03], [2.5, 5.35, 17.42], [0.49, 5.31, 17.33], [0.05, 3.26, 17.73], [3.51, 6.89, 18.23], [-4.75, 3.41, 37.73], [0.85, 6.98, 38.13], [5.25, 6.97, 37.38], [0.08, 8.78, 35.91], [2.62, 6.98, 35.44], [-2.61, 3.39, 35.02], [-0.0, 7.02, 33.5], [2.55, 8.78, 33.04], [5.12, 6.93, 32.61], [-0.02, 8.77, 31.19], [-3.4, 3.4, 30.47], [2.12, 6.98, 30.44], [-4.72, 3.37, 27.89], [0.8, 6.95, 27.86], [5.21, 6.93, 27.13], [0.07, 8.78, 25.72], [2.64, 6.94, 25.29], [-2.6, 3.34, 24.83], [0.14, 6.96, 23.26], [2.68, 8.74, 22.82], [5.18, 6.94, 22.38], [0.22, 8.79, 20.96], [-3.28, 3.5, 20.26], [2.31, 6.92, 20.1], [-4.75, 6.98, 37.73], [-6.94, 5.2, 38.13], [-2.54, 5.18, 37.38], [0.08, 1.64, 35.91], [-5.16, 5.2, 35.44], [-2.61, 6.96, 35.02], [-0.0, 10.59, 33.5], [-5.24, 6.99, 33.04], [-2.67, 5.14, 32.61], [-0.02, 1.63, 31.19], [-3.4, 6.97, 30.47], [-5.67, 5.2, 30.44], [-4.72, 6.94, 27.89], [-6.99, 5.17, 27.86], [-2.58, 5.15, 27.13], [0.07, 1.64, 25.72], [-5.15, 5.16, 25.29], [-2.6, 6.9, 24.83], [0.11, 10.5, 23.33], [-5.19, 6.95, 22.86], [-2.58, 5.16, 22.46], [0.03, 1.62, 21.12], [-3.45, 6.94, 20.46], [-5.71, 5.37, 19.71], [3.04, 5.19, 37.73], [0.85, 3.41, 38.13], [-2.54, 8.75, 37.38], [0.08, 5.21, 35.91], [2.62, 3.41, 35.44], [5.18, 5.18, 35.02], [-0.0, 3.45, 33.5], [2.55, 5.21, 33.04], [-2.67, 8.71, 32.61], [-0.02, 5.2, 31.19], [4.39, 5.19, 30.47], [2.12, 3.41, 30.44], [3.07, 5.16, 27.89], [0.8, 3.38, 27.86], [-2.58, 8.72, 27.13], [0.07, 5.21, 25.72], [2.64, 3.37, 25.29], [5.19, 5.12, 24.83], [0.11, 3.46, 23.3], [2.64, 5.16, 22.77], [-2.61, 8.69, 22.51], [0.12, 5.16, 20.89], [4.54, 5.0, 20.31], [2.13, 3.31, 19.86]], "largest_force_eV_per_A": 0.051}, "run_times": ["structure search with the learned potential PET-MAD and D3 (162 atoms): 188 s on 16 vCPUs (AMD EPYC).", "r²SCAN+rVV10 relaxation of a slab in our DFT code, 3 runs (72 to 162 atoms): 83 to 682 s each on 16 vCPUs (AMD EPYC, Intel Xeon).", "r²SCAN+rVV10 single point of a slab in our DFT code (162 atoms): 288 s on 60 vCPUs (AMD EPYC).", "r²SCAN+rVV10 single point of a slab in our DFT code, 2 runs (72 to 90 atoms): 66 to 159 s each on 16 vCPUs (AMD EPYC)."]}